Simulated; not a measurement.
{"formula": "IrBiAs", "space_group": "P2_1/c", "property": "Seebeck coefficient against doping and temperature", "of": {"carriers": "electrons"}, "method": {"name": "Boltzmann equation at a constant relaxation time, on r²SCAN's bands with spin–orbit coupling", "program": "The DFT code and BoltzTraP2 26.3.1", "known_error": "In our tests on 18 doped crystals with gaps under 1 eV in r²SCAN, it missed 76 measured coefficients by 24 μV/K in the median, and nine in ten by under 100."}, "notes": ["BoltzTraP2 interpolated the bands from 566 k-points that symmetry leaves distinct, and misses further points near the edges by about 4 meV.", "Each mass is that of one parabolic band with as many electrons and the same conductivity or Seebeck coefficient. Those are of the electrons alone, and count the undoped crystal's own among them.", "The values without an axis are for grains of all orientations side by side. In so low a symmetry the axes are the conductivity's principal ones, which are found anew at each doping and temperature.", "While one sign of carrier conducts, the coefficient depends on how the relaxation time changes with energy, and not on its length. The second set of values has scattering in proportion to the density of states, which in doped crystals missed measurements by more, nearly always falling short, and sometimes had the wrong sign.", "Doping only moves the Fermi level in the static crystal's bands, which is crude at 10²¹ per cm³. Phonon drag and polarons are left out, and whether the crystal can be so doped or so heated isn't calculated.", "The remaining notes are on the crystal's structure and ground state.", "Without spin–orbit coupling, the gap in r²SCAN of a compound of Pb, Bi or Po can be far wider than the real one, as it is in PbTe and Bi₂Te₃."], "caution": "Some of these results are doubtful; see the notes after them.", "values": {"net_doping_per_cm3": [1e+18, 1e+19, 1e+20, 1e+21], "seebeck_coefficient_microvolt_per_K": {"300 K": [-100, -254, -91, -32], "600 K": [21, -68, -159, -63], "900 K": [-2, -25, -154, -93]}, "seebeck_coefficient_with_scattering_by_density_of_states_microvolt_per_K": {"300 K": [-137, -233, -59, 11], "600 K": [-65, -115, -105, 9], "900 K": [-74, -84, -109, -3]}, "seebeck_coefficient_by_axis_microvolt_per_K": {"best conducting": {"300 K": [-23, -269, -98, -31], "600 K": [108, -155, -169, -60], "900 K": [-91, -110, -182, -86]}, "second": {"300 K": [-214, -238, -77, -35], "600 K": [-84, 4, -144, -67], "900 K": [70, 45, -126, -96]}, "third": {"300 K": [-29, -255, -103, -28], "600 K": [49, -6, -162, -67], "900 K": [51, 32, -114, -113]}}, "conductivity_over_relaxation_time_1e18_per_ohm_m_s": {"300 K": [0.15, 0.61, 6.4, 55], "600 K": [1.6, 1.7, 6.4, 50], "900 K": [4.8, 4.8, 7.3, 45]}, "conductivity_over_relaxation_time_by_axis_1e18_per_ohm_m_s": {"best conducting": {"300 K": [0.2, 0.87, 10, 91], "600 K": [2.1, 2.2, 10, 83], "900 K": [6.1, 6.3, 11, 73]}, "second": {"300 K": [0.18, 0.78, 6.7, 51], "600 K": [1.9, 2.0, 6.4, 47], "900 K": [5.5, 5.5, 7.3, 42]}, "third": {"300 K": [0.068, 0.19, 2.4, 22], "600 K": [0.85, 0.85, 2.5, 21], "900 K": [2.6, 2.6, 3.3, 20]}}, "undoped_seebeck_coefficient_microvolt_per_K": {"300 K": 64, "600 K": 31, "900 K": 1}, "undoped_seebeck_coefficient_with_scattering_by_density_of_states_microvolt_per_K": {"300 K": 5, "600 K": -58, "900 K": -73}, "undoped_seebeck_coefficient_by_axis_microvolt_per_K": {"best conducting": {"300 K": 182, "600 K": 118, "900 K": -88}, "second": {"300 K": -71, "600 K": -75, "900 K": 73}, "third": {"300 K": 0, "600 K": 56, "900 K": 53}}, "undoped_conductivity_over_relaxation_time_1e18_per_ohm_m_s": {"300 K": 0.14, "600 K": 1.6, "900 K": 4.8}, "undoped_conductivity_over_relaxation_time_by_axis_1e18_per_ohm_m_s": {"best conducting": {"300 K": 0.21, "600 K": 2.1, "900 K": 6.1}, "second": {"300 K": 0.15, "600 K": 1.9, "900 K": 5.5}, "third": {"300 K": 0.066, "600 K": 0.85, "900 K": 2.6}}, "undoped_carriers_of_each_sign_per_cm3": {"300 K": 1.1e+18, "600 K": 1.3e+19, "900 K": 4.4e+19}, "fermi_level_above_the_conduction_band_bottom_eV": {"300 K": [-0.07, -0.02, 0.1, 0.39], "600 K": [-0.07, -0.05, 0.07, 0.36], "900 K": [-0.05, -0.04, 0.04, 0.33]}, "conductivity_mass_in_electron_masses": {"300 K": [0.48, 0.47, 0.44, 0.51], "600 K": [0.45, 0.45, 0.45, 0.56], "900 K": [0.48, 0.48, 0.48, 0.63]}, "seebeck_mass_in_electron_masses": {"300 K": [0.8, 0.78, 0.7, 1.1], "600 K": [0.75, 0.75, 0.77, 1.1], "900 K": [0.83, 0.84, 0.86, 1.1]}, "highest_power_factor_over_relaxation_time_1e10_W_per_m_K2_s": {"300 K": 7.4, "600 K": 23, "900 K": 40}, "doping_at_that_power_factor_per_cm3": {"300 K": 6e+20, "600 K": 5e+20, "900 K": 6e+20}, "seebeck_coefficient_at_that_power_factor_microvolt_per_K": {"300 K": -47, "600 K": -86, "900 K": -113}, "with_a_coefficient_of_at_least_100_microvolt_per_K": {"highest_power_factor_over_relaxation_time_1e10_W_per_m_K2_s": {"300 K": 5.7, "600 K": 22}, "doping_at_that_power_factor_per_cm3": {"300 K": 4e+19, "600 K": 4e+20}, "seebeck_coefficient_at_that_power_factor_microvolt_per_K": {"300 K": -145, "600 K": -101}}, "gap_of_these_bands_eV": 0.16}, "structure": {"cell": {"a": 6.546, "b": 6.465, "c": 6.573, "beta": 113.89}, "sites": [["Ir", "4e", 0.2051, 0.0162, 0.2018], ["Bi", "4e", 0.3464, 0.6293, 0.1345], ["As", "4e", 0.1484, 0.139, 0.8288]], "relaxed_in": "r²SCAN", "starting_structure": "a calculated one from the Alexandria database"}, "ground_state": {"method": "r²SCAN", "program": "dft", "energy_above_hull_meV_per_atom": 0, "magnetic_order": "none"}, "notes_on_the_results": {"notes": ["The undoped crystal's own electrons and holes change the coefficient by 10 μV/K or more up to 10¹⁹ per cm³ at 300 K, up to 10¹⁹ at 600 K and up to 10²⁰ at 900 K, and the second set's often at heavier doping and lower temperature too. Those values, of which some even have their sign reversed, hang on the gap, and on giving electrons and holes the same relaxation time. r²SCAN usually makes a gap too narrow. HSE06 gives these bands a gap of 0.35 eV.", "The bands have a gap of 0.16 eV, against a gap of 0.19 eV without spin–orbit coupling.", "Within 0.3 eV of their bottom, the conduction bands have minima at the zone-boundary point k = (0.5, 0.5, −0.5) (one valley) and at a point near k = (0.6, 0.5, −0.35) (2 valleys, 0.25 eV higher). Here k is in the reciprocal axes of the conventional cell. Valleys with a barrier of under 15 meV between them count as one.", "The undoped values hang on the gap, and the coefficient above all on the assumption that electrons and holes have the same relaxation time. At 600 and 900 K the two sets disagree even in its sign, so the bands alone don't settle it.", "The highest power factor is sought among the dopings of 10¹⁷ to 10²¹ per cm³ that give the coefficient the carriers' own sign, and leave the Fermi level within 0.5 eV of the gap. At 300 and 600 K its coefficient is under 100 μV/K in size, so the carriers' own conduction of heat would leave a poor thermoelectric."]}, "run_times": {"this_property": ["r²SCAN+SOC single point with band energies, 6 runs (12 atoms, 72 k-points): from 36 s (bands at 28 k-points) to 93 s (bands at 135 k-points) on 16 vCPUs, summing to 6.7 min.", "BoltzTraP2, band interpolation and Boltzmann transport (12 atoms, 8 bands, 566 irreducible k-points): 18 s on 4 vCPUs (AMD EPYC).", "BoltzTraP2, band interpolation and search for valleys (12 atoms, 8 bands, 566 irreducible k-points): 15 s on 4 vCPUs (AMD EPYC).", "Together these used 1.8 vCPU-hours."]}}